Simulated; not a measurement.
{"formula": "C9H8S3", "space_group": "P2_12_12_1", "property": "orbital make-up of the electronic states", "method": {"name": "r²SCAN+rVV10, with Löwdin's projections of the states", "program": "our DFT code", "known_error": "In our tests on 61 crystals, our DFT code and VASP agreed within 0.05 eV on a centre and 1 point on a share nine times in ten, but another choice of orbitals often changes a share by 10 to 60% of itself, and typically moves a centre by 0.1 eV, or by 0.3 for an early metal's d and 0.7 for a metal's p."}, "notes": ["Our DFT code projects the states on free atoms' orbitals, made orthogonal by Löwdin's method, and our own script averages over energy, so counts and shares are approximate.", "A shell's centre is the mean energy of the middle 80% of its filled states, over all its element's atoms, and its marks are the means around their 10% and 90% points. Its count includes its share of the bonds, so a formally empty shell has one too.", "Energies are from the valence-band top, and states are counted down to −12 eV, or −17 for C 2p and S 3p. A shell may have gaps between its marks, so its centre is a mean and needn't be a level. Weight in a distant band can pull a mark far out, and the centre too.", "The shares of the highest filled and the lowest empty state are means over any states that are degenerate with them. Those within 0.3 eV can differ, since a flatter band nearby can outweigh that state.", "The rest of the states lies in shells that aren't named, such as most elements' outer s, or in no orbital, as between the atoms.", "The remaining notes are on the crystal's structure and ground state.", "In a crystal of molecules, the gap in r²SCAN+rVV10 was typically 35 to 45% narrower than by G₀W₀ in our tests."], "values": {"filled_shells": {"C 2p": {"electrons_per_atom": 3.1, "centre_eV": null, "lower_mark_eV": null, "upper_mark_eV": -1.3}, "H 1s": {"electrons_per_atom": 0.7, "centre_eV": -5.67, "lower_mark_eV": -9.8, "upper_mark_eV": -2.9}, "S 3p": {"electrons_per_atom": 4.1, "centre_eV": -2.66, "lower_mark_eV": -7.4, "upper_mark_eV": -0.1}}, "shares_within_0.3_eV_of_the_valence_band_top_percent": {"S 3p": 89, "C 2p": 8, "H 1s": 1, "the rest": 2}, "shares_within_0.3_eV_of_the_conduction_band_bottom_percent": {"S 3p": 46, "C 2p": 45, "H 1s": 1, "the rest": 8}, "shares_of_the_highest_filled_state_percent": {"S 3p": 91, "C 2p": 6, "H 1s": 1, "the rest": 2}, "shares_of_the_lowest_empty_state_percent": {"C 2p": 46, "S 3p": 45, "H 1s": 1, "the rest": 8}}, "structure": {"cell": {"a": 5.519, "b": 10.077, "c": 16.128}, "sites": [["C", "4a", 0.0674, 0.112, 0.4314], ["C", "4a", 0.0761, 0.8138, 0.6337], ["C", "4a", 0.0798, 0.25, 0.4283], ["C", "4a", 0.0798, 0.3439, 0.1935], ["C", "4a", 0.1038, 0.8217, 0.1099], ["C", "4a", 0.1267, 0.5452, 0.1048], ["C", "4a", 0.1299, 0.3958, 0.106], ["C", "4a", 0.1907, 0.382, 0.6438], ["C", "4a", 0.2012, 0.2446, 0.6458], ["H", "4a", -0.0032, 0.3562, 0.0624], ["H", "4a", 0.0385, 0.4327, 0.6722], ["H", "4a", 0.1147, 0.8437, 0.2945], ["H", "4a", 0.0561, 0.1886, 0.6746], ["H", "4a", 0.0969, 0.9294, 0.1114], ["H", "4a", 0.1697, 0.405, 0.2403], ["H", "4a", 0.2093, 0.0562, 0.4621], ["H", "4a", 0.2318, 0.3007, 0.4566], ["S", "4a", 0.0758, 0.6714, 0.5734], ["S", "4a", 0.1295, 0.4313, 0.8773], ["S", "4a", 0.1891, 0.1753, 0.2042]], "relaxed_in": "r²SCAN+rVV10", "starting_structure": "a measured one from the Crystallography Open Database"}, "ground_state": {"method": "r²SCAN+rVV10", "program": "our DFT code", "energy_above_hull_meV_per_atom": 149, "magnetic_order": "none"}, "notes_on_the_results": {"notes": ["Part of C 2p lies far down, among the s bands, which pull its lower mark down to −11.6 eV, and can pull its centre too, which comes out at −5.38 eV, so neither is given as a value."]}, "run_times": {"this_property": ["Our DFT code, r²SCAN+rVV10 single point with density of states (80 atoms, 45 k-points, 240-point k-mesh for the density of states): 4.4 min on 16 vCPUs (AMD EPYC)."]}}